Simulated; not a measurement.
{"formula": "Eu2GeRuO8", "space_group": "P1", "property": "magnetic ground state among collinear orders", "method": {"name": "r²SCAN", "program": "dft", "known_error": "On compounds whose moments are Eu's in our tests, it told rightly whether a magnet has a net moment or is an antiferromagnet in 40 of 65, gave a net moment to 25 of the 51 antiferromagnets, and gave moments to all 6 that have no magnetic order. Its competing phases and elements may have used any of our builds. Put on one zero, their energies agreed within 0.13 meV per atom in nine of ten, but about one magnetic run in fifty ended in another state."}, "notes": ["The moments are spins alone, and a site's is that within a sphere whose radius is about 0.4 of its atom's shortest bond. That holds only a third to three quarters of a 4d or 5d ion's spin.", "A label such as Eu1 counts that element's sites, in the structure's order.", "r²SCAN puts Eu's filled 4f levels too high, which narrows the gap of a compound of divalent Eu or closes it, and its volume can be 5% too small. It also binds trivalent Eu too weakly, by about 0.6 eV for each Eu atom beyond its usual error, in our test against measurement.", "Beside the open 4f shell of trivalent Ce, Eu or Yb, the gap in r²SCAN usually opens at the 4f levels, and was 4 to 8 times too narrow in our tests on five oxides."], "caution": "Some of these results are doubtful; see the notes after them.", "values": {"magnetic_order": "ferromagnetic", "kind_of_order_is_decided_in_this_method": false, "net_moment_μB_per_formula_unit": 14.0, "magnetisation_T": 1.08, "site_moments_μB": {"Eu1": 6.0, "Eu2": 6.03, "Ru": 0.78, "O8": 0.15, "O4": 0.11, "O7": -0.04, "O3": -0.03, "O1": 0.04, "O6": 0.11}, "list_of_orders_from_another_structure_or_filling": [{"order": "spins opposed in all of the Ru–Ru pairs at 5.02 Å, half at 6.70 Å, all of the Eu–Eu pairs at 3.76 Å and half of the Eu–Ru pairs at 3.58 Å", "energy_meV_per_magnetic_atom": -2.1}, {"order": "spins opposed in none of the Ru–Ru pairs at 5.02 Å, all at 6.70 Å, all of the Eu–Eu pairs at 3.76 Å and none of the Eu–Ru pairs at 3.58 Å", "energy_meV_per_magnetic_atom": -0.9}, {"order": "spins opposed in none of the Ru–Ru pairs at 5.02 Å, none at 6.70 Å, all of the Eu–Eu pairs at 3.76 Å and none of the Eu–Ru pairs at 3.58 Å", "energy_meV_per_magnetic_atom": -0.8}, {"order": "parallel spins", "energy_meV_per_magnetic_atom": 0}, {"order": "Eu opposed to Ru (spins opposed in none of the Ru–Ru pairs at 5.02 Å, none at 6.70 Å, none of the Eu–Eu pairs at 3.76 Å and all of the Eu–Ru pairs at 3.58 Å)", "energy_meV_per_magnetic_atom": 6.0}]}, "structure": {"cell": {"a": 5.018, "b": 5.28, "c": 6.523, "alpha": 110.98, "beta": 108.36, "gamma": 92.4}, "sites": [["Eu", "1a", 0, 0, 0], ["Eu", "1a", 0.2209, 0.7087, 0.4701], ["Ge", "1a", 0.5027, 0.5046, 0.9866], ["Ru", "1a", 0.7411, 0.2492, 0.5412], ["O", "1a", 0.0118, 0.0801, 0.6596], ["O", "1a", 0.2754, 0.6788, 0.8367], ["O", "1a", 0.3258, 0.4117, 0.1482], ["O", "1a", 0.4285, 0.0166, 0.339], ["O", "1a", 0.5974, 0.2025, 0.8007], ["O", "1a", 0.6926, 0.5995, 0.6478], ["O", "1a", 0.8365, 0.7201, 0.1573], ["O", "1a", 0.9096, 0.2956, 0.3396]], "relaxed_in": "r²SCAN", "starting_structure": "a guess, made by putting other elements into another crystal's structure, and relaxing or resizing it with learned potentials"}, "ground_state": {"method": "r²SCAN", "program": "dft", "energy_above_hull_meV_per_atom": 19}, "notes_on_the_results": {"notes": ["By their coarse meshes of k-points, the list's energies can be several meV off.", "The runs in the list of orders had another structure, spin state or filling of the orbitals than the ground state, so their energies don't measure the coupling of its spins.", "The crystal's relaxation began in space group C2 with 12 atoms in the primitive cell, and didn't keep that symmetry.", "Its Eu has a moment of about 6 μB, which marks it as trivalent, or nearly so. The real trivalent ion has no moment in its ground state, since its orbital moment, which is left out here, cancels its spin. r²SCAN also puts its one empty majority-spin 4f level at or just above the Fermi level, which closes any real gap or makes it far too narrow.", "The magnetic order is undecided, since an order that lay near or below parallel spins in rougher runs has no final run on this structure. The values are for the lowest that has one.", "This is the lowest state found from 27 collinear starts. The list's distances and energies, per Eu or Ru atom, are from rougher runs with fewer k-points, on one structure from earlier in the search, far from the final one. With the two compared states relaxed and with the full k-points, the best other state lies 4.4 meV per Eu or Ru atom higher. The list leaves out further states, from +0.2 up.", "Parallel spins gain 36 meV per Eu or Ru atom by a distortion that changes the crystal's symmetry, to which an opposed order led. Much of that gain may come from another filling of the f orbitals, and not from the atoms' moves.", "Another order, which lay 0.9 meV per Eu or Ru atom below parallel spins in the rougher runs, has no final run on this state's structure. So their lead may be smaller.", "The ground state leaves out spin–orbit coupling, which is strong on Ru, and can change or remove the moments, and with them the order and any gap."]}}